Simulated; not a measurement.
{"formula": "La2Au3Zn4In", "space_group": "P-4m2", "property": "relaxed structure and formation energy", "method": {"name": "r²SCAN", "program": "our DFT code", "known_error": "On alloys and other crystals with few anions or none in our tests, it missed measured formation enthalpies by 0.05 eV per atom and volumes by 1.5% on average. Its competing phases and elements may have used any of our builds. Put on one zero, their energies agreed within 0.13 meV per atom in nine of ten, but about one magnetic run in fifty ended in another state."}, "notes": ["A learned potential took the relaxation's first steps, and DFT finished it. No distortion of lower symmetry was looked for, except any that an order of spins or orbitals brings, so the crystal may be unstable against one.", "The values with spin–orbit coupling rest on a further run, with no atom moved. All the others leave it out. In our tests on six compounds, our DFT code and VASP differed by 0.01 eV per atom on average in the coupling's effect on the formation energy.", "The hull is built from a list of measured and predicted phases of these elements, in the same method. Most of those were relaxed by a learned potential and then loosely by DFT, which in a few left the potential's cell as it was.", "In our tests the cohesive energies of 22 transition metals missed by 0.4 eV per atom on average, and a compound carries its elements' errors in proportion.", "The states at the Fermi level are averaged over about 0.1 eV.", "A label such as Au1 counts that element's sites, in the structure's order.", "The formation energy is relative to double hcp La, fcc Au, hcp Zn and tetragonal In.", "Our list of phases has no other structure of this formula, so none was compared."], "values": {"formation_energy_eV_per_atom": -0.589, "energy_above_hull_meV_per_atom": 15, "cohesive_energy_eV_per_atom": 3.23, "band_gap_eV": 0.0, "states_at_fermi_level_per_eV_per_atom": 0.64, "unenhanced_sommerfeld_coefficient_mJ_per_K2_per_mol_of_atoms": 1.5, "density_g_per_cm3": 9.8, "volume_Å3_per_atom": 21.09, "magnetic_order": "none", "formation_energy_with_spin_orbit_eV_per_atom": -0.609, "band_gap_with_spin_orbit_eV": 0.0, "states_at_fermi_level_with_spin_orbit_per_eV_per_atom": 0.61, "dimensions_of_bonding": 3, "is_polar": false, "nearest_neighbours_Å": {"Au–Zn": 2.55, "Zn–In": 2.68, "La–Au": 3.32}, "neighbours": {"La": "6 Au (4 at 3.32 and 2 at 3.60 Å), 8 Zn (4 at 3.34 and 4 at 3.46 Å) and 2 In at 3.60 Å", "Au1": "4 Zn at 2.68 Å, 4 In at 3.08 Å and 4 La at 3.60 Å [distorted cuboctahedron]", "Au2": "5 Zn (1 at 2.55 and 4 at 2.62 Å) and 4 La at 3.32 Å", "Zn1 and Zn2": "4 Au at 2.62 Å, 4 Zn at 3.08 Å and 4 La at 3.46 Å [distorted cuboctahedron]", "Zn3": "3 Au (1 at 2.55 and 2 at 2.68 Å), 2 In at 2.68 Å and 4 La at 3.34 Å", "In": "4 Zn at 2.68 Å, 4 Au at 3.08 Å and 4 La at 3.60 Å [distorted cuboctahedron]"}, "lowest_mixture_of_other_formulas": [{"formula": "LaAu2Zn2", "space_group": "I4/mmm", "share_of_atoms": 0.357, "formation_energy_eV_per_atom": -0.622, "structure_is_from": "OQMD"}, {"formula": "LaAu2Zn9", "space_group": "I4_1/amd", "share_of_atoms": 0.343, "formation_energy_eV_per_atom": -0.356, "structure_is_from": "Alexandria"}, {"formula": "LaAuIn", "space_group": "P-62m", "share_of_atoms": 0.3, "formation_energy_eV_per_atom": -0.866, "structure_is_from": "the Materials Project"}], "energy_above_that_mixture_meV_per_atom": 15}, "structure": {"cell": {"a": 4.352, "c": 11.136}, "sites": [["La", "2g", 0, 0.5, 0.2579], ["Au", "1a", 0, 0, 0], ["Au", "2g", 0, 0.5, 0.6307], ["Zn", "1c", 0.5, 0.5, 0.5], ["Zn", "1d", 0, 0, 0.5], ["Zn", "2g", 0, 0.5, 0.8595], ["In", "1b", 0.5, 0.5, 0]], "relaxed_in": "r²SCAN", "before_relaxation": {"source": "a calculated one from the Alexandria database", "space_group": "P-4m2", "cell": {"a": 4.339, "c": 11.493}, "sites": [["La", "2g", 0, 0.5, 0.2564], ["Au", "1a", 0, 0, 0], ["Au", "2g", 0, 0.5, 0.635], ["Zn", "1c", 0.5, 0.5, 0.5], ["Zn", "1d", 0, 0, 0.5], ["Zn", "2g", 0, 0.5, 0.8581], ["In", "1b", 0.5, 0.5, 0]]}}, "notes_on_the_results": {"notes": ["No lower state came from starting with parallel or opposed spins."]}, "run_times": {"relaxation_and_ground_state": ["The learned potential PET-MAD, first guess at the structure, which DFT may not use (10 atoms): 11 s on 4 vCPUs (Intel Xeon).", "Our DFT code, r²SCAN single point, 9 runs: from 12 s (10 atoms, 144 k-points, light settings) to 80 s (20 atoms, 72 k-points, spin-polarised, light settings) on 4 vCPUs, summing to 5.1 min.", "Our DFT code, r²SCAN single point, 2 runs (20 atoms, 72 k-points, spin-polarised, light settings): 22 to 23 s each on 16 vCPUs (AMD EPYC).", "Our DFT code, r²SCAN relaxation (10 atoms, 196 k-points, 6 steps): 15 s on 16 vCPUs (AMD EPYC).", "Our DFT code, r²SCAN single point with band energies (10 atoms, 256 k-points, bands at 121 k-points): 18 s on 16 vCPUs (AMD EPYC).", "Our DFT code, r²SCAN single point with density of states (10 atoms, 147 k-points, 1,176-point k-mesh for the density of states): 14 s on 16 vCPUs (AMD EPYC).", "Our DFT code, r²SCAN+SOC single point with density of states (10 atoms, 147 k-points, 1,176-point k-mesh for the density of states): 43 s on 16 vCPUs (AMD EPYC).", "Together these used 57 vCPU-minutes."]}}